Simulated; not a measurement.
{"formula": "NbS", "space_group": "Pnma", "property": "band gap", "method": {"name": "HSE06, without phonons or spin–orbit coupling", "program": "dft", "known_error": "In our tests HSE06 closed several narrow gaps, of up to 0.3 eV, and an optical one of 0.75 eV. A zero can also be false where the real crystal has a lower symmetry."}, "notes": ["The calculation keeps the crystal's symmetry, so it could miss a gap that needs orbitals or charges to order, or atoms to pair."], "values": {"band_gap_eV": 0.0}, "structure": {"cell": {"a": 6.449, "b": 3.33, "c": 5.975}, "sites": [["Nb", "4c", 0.0104, 0.25, 0.1973], ["S", "4c", 0.2188, 0.25, 0.5767]], "relaxed_in": "r²SCAN", "starting_structure": "a calculated one from the Alexandria database"}, "ground_state": {"method": "r²SCAN", "program": "dft", "energy_above_hull_meV_per_atom": 45, "band_gap_eV": 0.0, "magnetic_order": "none"}, "run_times": {"this_property": ["HSE06 single point with band energies (8 atoms, 108 k-points, bands at 12 k-points): 18 s on 16 vCPUs (AMD EPYC).", "HSE06 single point (8 atoms, 108 k-points): 12 s on 16 vCPUs (AMD EPYC).", "Together these used 8.0 vCPU-minutes."]}}